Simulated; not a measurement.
{"formula": "Ba4NbAs4", "space_group": "P4_2/nmc", "property": "magnetic ground state among collinear orders", "method": {"name": "r²SCAN+rVV10", "program": "dft", "known_error": "On metals with no moment on V to Ni or in an f shell in our tests, it told rightly whether a magnet has a net moment or is an antiferromagnet in 4 of 7, gave moments to 7 of 18 that have no magnetic order, and made weak magnets' moments several times too large. Its competing phases and elements may have used any of our builds. Put on one zero, their energies agreed within 0.13 meV per atom in nine of ten, but about one magnetic run in fifty ended in another state."}, "notes": ["The moments are spins alone, and a site's is that within a sphere whose radius is about 0.4 of its atom's shortest bond.", "The polarisation is averaged over about 0.1 eV."], "caution": "Some of these results are doubtful; see the notes after them.", "values": {"magnetic_order": "ferromagnetic", "kind_of_order_is_decided_in_this_method": true, "net_moment_μB_per_formula_unit": 0.92, "magnetisation_T": 0.035, "site_moments_μB": {"Ba": 0.05, "Nb": 0.21}, "spin_polarisation_at_fermi_level_percent": 50, "list_of_orders": [{"order": "parallel spins", "energy_meV_per_magnetic_atom": 0}, {"order": "no moments", "energy_meV_per_magnetic_atom": 17.0}]}, "structure": {"origin_choice": 2, "cell": {"a": 9.441, "c": 6.908}, "sites": [["Ba", "8g", 0.25, 0.0281, 0.5712], ["Nb", "2a", 0.75, 0.25, 0.75], ["As", "8g", 0.25, 0.529, 0.0506]], "relaxed_in": "r²SCAN+rVV10", "starting_structure": "a calculated one from the Alexandria database"}, "ground_state": {"method": "r²SCAN+rVV10", "program": "dft", "energy_above_hull_meV_per_atom": 74}, "notes_on_the_results": {"notes": ["By their coarse meshes of k-points, the list's energies can be several meV off.", "DFT often gives a metal weak moments that the real one lacks, so this one's may not be real.", "This is the lowest state found from five collinear starts. The list's distances and energies, per Nb, are from rougher runs with fewer k-points, on the structure relaxed from parallel spins. With the full k-points, and relaxed only where that promised a gain, the best other state lies 18.0 meV per Nb higher. Most of the moment lies outside the spheres of the atoms that count as magnetic, so these energies aren't couplings between those atoms' spins.", "The minority spin has a gap of 1.22 eV, with the Fermi level within 0.05 eV of its upper edge."]}}